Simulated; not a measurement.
{"formula": "Ba3Au8", "space_group": "Immm", "property": "optical response and colour of a metal", "method": {"name": "r²SCAN", "program": "dft", "known_error": "In our tests on 21 metals, its reflectance near 633 nm missed the measured one by 4 percentage points in the median, but by 19 to 28 in copper, TiN and AuAl₂, and in an earlier test by 38 in VN."}, "notes": ["The spectrum is that of independent particles, without local fields or spin–orbit coupling. The free electrons' damping isn't calculated, but taken as 0.1 eV. The transitions between bands are smeared by 0.1 eV, and their lifetimes, which would smooth peaks and dips, are left out.", "A reflectance is a flat surface's at normal incidence, and the colour is that of its mirror reflection in daylight. They and ε are means over polarisations. The film is free-standing and has that mean ε, and the sunlight is AM1.5G. The sphere is far smaller than the wavelength, and a value for a range is a mean over photon energy.", "r²SCAN puts the filled d bands of Au too high, so any transitions from them begin too low, in a true metal by some tenths of an eV.", "The lowest plasmon is taken as the first energy at which ε₁ rises through zero with an ε₂ under 2, or under 5 if that zero is sharp. The strongest peak of energy loss can lie far higher."], "values": {"unscreened_plasma_energy_of_free_electrons_eV": 3.34, "least_unscreened_plasma_energy_over_polarisations_eV": 2.45, "polarisation_of_plasmon_and_onset": "along b", "lowest_plasmon_eV": 7.17, "interband_onset_eV": null, "reflectance_percent": {"450 nm": 39, "550 nm": 45, "633 nm": 53, "650 nm": 53}, "permittivity_at_633_nm": {"ε1": -4.2, "ε2": 11}, "interband_ε2": {"0.5 eV": 49, "0.75 eV": 32, "1 eV": 24, "1.25 eV": 19, "1.5 eV": 19, "2 eV": 10, "3 eV": 6.7, "5 eV": 6.0}, "plasmonic_quality_−ε1/ε2_at_633_nm": 0.37, "colour_CIELAB": {"L*": 73, "a*": 3, "b*": 9, "C*": 9}, "sunlight_absorbed_by_an_opaque_piece_percent": 48, "daylight_through_a_10_nm_film_percent": 44, "width_of_hyperbolic_range_eV": 0.0, "absorption_of_a_small_sphere_in_water_um2_per_um3": {"400 to 700 nm": 26, "700 to 1350 nm": 7.5}, "mean_interband_ε2_from_800_to_2500_nm": 27}, "structure": {"cell": {"a": 4.359, "b": 4.727, "c": 28.581}, "sites": [["Ba", "2a", 0, 0, 0], ["Ba", "4j", 0.5, 0, 0.3495], ["Au", "4i", 0, 0, 0.2544], ["Au", "4i", 0, 0, 0.4515], ["Au", "4j", 0.5, 0, 0.098], ["Au", "4j", 0.5, 0, 0.1929]], "relaxed_in": "r²SCAN", "starting_structure": "a calculated one from the Alexandria database"}, "ground_state": {"method": "r²SCAN", "program": "dft", "energy_above_hull_meV_per_atom": 24, "magnetic_order": "none"}, "notes_on_the_results": {"notes": ["The free electrons' plasma energy is 3.34 eV (2.4 along a, 4.1 along b and 3.3 along c). The plasmon is given for light polarised along b, where the crystal conducts best. That polarisation's ε₁ first rises through zero at 2.42 eV, but with an ε₂ of 8.4 that is too damped to count as a plasmon. The lowest zero that is sharp, or has little loss, is the plasmon at 7.17 eV. By axis, the lowest plasmons are: none under 8 eV (a zero at 0.41 eV is too damped) along a, 7.17 eV (a zero at 2.42 eV is too damped) along b and none under 8 eV (a zero at 0.38 eV is too damped) along c.", "Up to 8 eV, the mean ε₂ of the transitions between bands has a local peak of 50 at 0.5 eV. For light polarised along b, the ε₂ of the transitions between bands is already over 1 at 0.3 eV, the lowest energy that is looked at, so no onset is given. A clear window, in which it stays under 1 just above the plasmon, is looked for only where the plasmon lies under 5 eV.", "At 633 nm, by axis, ε is 1.9 + 9.6i along a, −4.9 + 10i along b and −9.6 + 14i along c. Depending on the polarisation, it reflects 38% along a, 55% along b and 65% along c, a contrast of 27 points.", "The absorption of a small sphere of it in water has no strong, clear peak between 0.5 and 5 eV, but rises to 69 μm² per μm³ by 5 eV. The sphere's plasmon needs ε₁ near −3.5 and a small ε₂.", "From 3.45 eV to 5.41 eV, ε₁ is negative for one polarisation and positive for another, and that is the widest of several such stretches. But to count as hyperbolic it has to be larger in size than ε₂ in both, and no such range is 0.05 eV wide. Within that stretch it comes nearest at 4.04 eV, where ε is 3.3 + 5.9i along a, −1.9 + 6.9i along b and 0.08 + 6.3i along c."]}, "run_times": {"this_property": ["r²SCAN single point with independent-particle optics (11 atoms, 200 k-points, 188 bands, k·p interpolation between the k-points): 3.5 min on 4 vCPUs (AMD EPYC)."]}}